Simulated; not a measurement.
{"formula": "YCo(CN)6", "space_group": "P6_3/mmc", "property": "Raman spectrum", "method": {"name": "harmonic modes at Γ, from force constants, Born charges and Raman tensors by perturbation theory in r²SCAN, with Placzek's formula for a powder's areas at 532 nm and 300 K, off resonance", "program": "The DFT code, with our own scripts for the modes, their symmetries and their areas", "known_error": "In our tests on 40 insulators, half of 110 measured Raman lines were met within 1.4%, and nine in ten within 7%; the line of largest area was the one that is measured strongest in 8 of 10 crystals (whose spectra we took from memory), and no efficiency was set against a measured one."}, "notes": ["Strongest means of largest area. Widths aren't calculated, and a narrow line may stand taller.", "Only a few kinds of bond are examined in naming a mode's motion, so it may also stretch others.", "The remaining notes are on the crystal's structure and ground state.", "The gap in r²SCAN is typically 20 to 30% too narrow, by our tests.", "r²SCAN puts the magnetic metals Cr, Fe and Co too low in energy beside many of their compounds, so this crystal's energy above the hull may be too high."], "caution": "Some of these results are doubtful; see the notes after them.", "values": {"lines_allowed_by_symmetry": 17, "strongest_line_cm-1": 2265, "strongest_line_percent_of_area": 27, "strongest_line_efficiency_1e-9_per_cm_per_sr": 170, "total_efficiency_1e-9_per_cm_per_sr": 630, "lines": [{"frequency_cm-1": 54, "symmetry": "E1g", "area_percent_of_strongest": "<1", "kinetic_energy_and_motion": "N 72%, C 28%; shifts CN groups"}, {"frequency_cm-1": 108, "symmetry": "E2g", "area_percent_of_strongest": 20, "kinetic_energy_and_motion": "N 58%, C 23%, Y 19%; shifts CN groups"}, {"frequency_cm-1": 156, "symmetry": "E1g", "area_percent_of_strongest": 18, "kinetic_energy_and_motion": "N 89%; shifts CN groups"}, {"frequency_cm-1": 175, "symmetry": "E2g", "area_percent_of_strongest": 22, "kinetic_energy_and_motion": "Y 50%, N 33%, C 17%"}, {"frequency_cm-1": 200, "symmetry": "E2g", "area_percent_of_strongest": 15, "kinetic_energy_and_motion": "N 65%, Y 25%; shifts CN groups"}, {"frequency_cm-1": 228, "symmetry": "A1g", "area_percent_of_strongest": 31, "kinetic_energy_and_motion": "N 86%; shifts CN groups"}, {"frequency_cm-1": 353, "symmetry": "E1g", "area_percent_of_strongest": "<1", "kinetic_energy_and_motion": "C 72%, N 28%; turns CN groups"}, {"frequency_cm-1": 362, "symmetry": "E2g", "area_percent_of_strongest": "<1", "kinetic_energy_and_motion": "C 64%, N 35%; turns CN groups"}, {"frequency_cm-1": 507, "symmetry": "E1g", "area_percent_of_strongest": 5, "kinetic_energy_and_motion": "N 56%, C 44%; shifts CN groups"}, {"frequency_cm-1": 511, "symmetry": "E1g", "area_percent_of_strongest": 1, "kinetic_energy_and_motion": "C 89%; turns CN groups"}, {"frequency_cm-1": 512, "symmetry": "E2g", "area_percent_of_strongest": 7, "kinetic_energy_and_motion": "C 82%, N 17%; turns CN groups"}, {"frequency_cm-1": 514, "symmetry": "A1g", "area_percent_of_strongest": 4, "kinetic_energy_and_motion": "C 86%; turns CN groups"}, {"frequency_cm-1": 519, "symmetry": "E2g", "area_percent_of_strongest": 2, "kinetic_energy_and_motion": "C 48%, N 48%; shifts CN groups"}, {"frequency_cm-1": 528, "symmetry": "A1g", "area_percent_of_strongest": 7, "kinetic_energy_and_motion": "N 55%, C 45%; shifts CN groups"}, {"frequency_cm-1": 2218, "symmetry": "E1g", "area_percent_of_strongest": 88, "kinetic_energy_and_motion": "C 56%, N 44%; stretches C–N"}, {"frequency_cm-1": 2221, "symmetry": "E2g", "area_percent_of_strongest": 44, "kinetic_energy_and_motion": "C 56%, N 44%; stretches C–N"}, {"frequency_cm-1": 2265, "symmetry": "A1g", "area_percent_of_strongest": 100, "kinetic_energy_and_motion": "C 56%, N 44%; stretches C–N"}], "optical_modes_by_where_symmetry_allows_them": {"Raman": "4A1g + 6E1g + 7E2g", "infrared": "5A2u + 7E1u", "neither Raman nor infrared": "2A1u + 2A2g + 5B1g + 2B1u + 2B2g + 5B2u + 7E2u"}, "mean_electronic_permittivity": 2.36}, "structure": {"cell": {"a": 7.413, "c": 13.001}, "sites": [["Y", "2c", "1/3", "2/3", 0.25], ["Co", "2a", 0, 0, 0], ["C", "12k", 0.1183, 0.2366, 0.0833], ["N", "12k", 0.191, 0.382, 0.136]], "relaxed_in": "r²SCAN", "starting_structure": "a calculated one from the Materials Cloud three-dimensional crystals database, as copied in the data set Massive Atomic Diversity"}, "ground_state": {"method": "r²SCAN", "program": "dft", "energy_above_hull_meV_per_atom": 235, "magnetic_order": "none"}, "notes_on_the_results": {"notes": ["The line at 2218 cm⁻¹ is 88% as strong as the strongest, so a small error could make them change places.", "In the vibration at 2265 cm⁻¹, with the largest move of an atom taken as 0.1 Å, the first-order changes of length include +0.18 Å for C–N (1.16 Å long), −0.10 Å for Co–C (1.87 Å long) and −0.08 Å for Y–N (2.35 Å long).", "A separate calculation of its harmonic spectrum, by frozen waves, found no imaginary mode at its own wavevectors."]}, "run_times": {"this_property": ["r²SCAN DFPT Γ-point phonons, permittivity and Born charges with their ground state (28 atoms, 18 k-points, further k-points of its own for the field's response): 62 s on 16 vCPUs (AMD EPYC).", "r²SCAN DFPT Raman tensors and χ⁽²⁾ with their ground state (28 atoms, 18 k-points, further k-points of its own for the field's response): 2.0 min on 16 vCPUs (Intel Xeon).", "Together these used 49 vCPU-minutes."]}}